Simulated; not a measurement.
{"series": "Ions by the loss of H from AlHₙ(NH3), in the gas", "what_changes": "the number of H ligands, n", "about": "These values are gathered from the members' own records, and the series may have further members that aren't given here. A pair of members is compared in the methods that have both. The methods disagree on it if two put it in opposite orders, each by more than any stated margin, and it's otherwise too close to tell if one is within that margin. Signs are counted likewise. A percentage is null where the mean size is within the margin. Agreement between methods doesn't show that they're right.", "quantities": [{"quantity": "the threshold at 0 K of dissociative attachment, with the electron on what is lost, in eV"}, {"quantity": "the threshold at 0 K of dissociative ionisation, in eV", "methods_and_checks": ["A threshold is the least energy that an electron has to bring for the parts at rest, with no barrier or resonance calculated, and a negative one means that the step gives out energy. Single points in PySCF, in a triple-zeta basis with diffuse functions (quadruple zeta for CCSD(T)), on ωB97X-D3(BJ) structures, with a shared spin–orbit shift and, unless the value is vertical, zero-point energy. A member may never have been made. Each ion has the lowest form that any start reached. Other isomers weren't searched for, and may lie lower. The check that follows covers only the members that are marked as within it. On 16 measured thresholds of dissociative ionisation (of halomethanes, three hydrides and three carbonyls), ωB97M-V is off by a mean of 0.25 eV (2.1%), which passes the limit of 3% that was set beforehand, as do its trends."], "members": [{"member": "e⁻ + AlH(NH3) → Al(NH3)⁺ + H + 2 e⁻", "ωB97M-V": 7.86, "PBE0-D3(BJ)": 7.95, "r²SCAN-D4": 8.07, "B2GP-PLYP-D3(BJ)": 7.86, "CCSD(T)": 8.05}, {"member": "e⁻ + AlH2(NH3) → AlH(NH3)⁺ + H + 2 e⁻", "ωB97M-V": 8.95, "PBE0-D3(BJ)": 8.97, "r²SCAN-D4": 9.06, "B2GP-PLYP-D3(BJ)": 8.91, "CCSD(T)": 9.09}, {"member": "e⁻ + AlH3(NH3) → AlH2(NH3)⁺ + H + 2 e⁻", "ωB97M-V": 9.21, "PBE0-D3(BJ)": 9.16, "r²SCAN-D4": 9.25, "B2GP-PLYP-D3(BJ)": 9.13, "CCSD(T)": 9.26}], "agreement": {"margin": 0.05, "all methods": {"on_each_member's_sign": {"agree": 3, "disagree": 0}, "on_each_pair's_order": {"agree": 3, "disagree": 0}}, "PBE0-D3(BJ) against ωB97M-V": {"on_each_member's_sign": {"agree": 3, "disagree": 0}, "on_each_pair's_order": {"agree": 3, "disagree": 0}, "mean_difference": 0.02, "mean_absolute_difference_as_percent_of_the_mean_size": 0.6, "mean_absolute_difference_in_changes_between_members_as_percent_of_their_mean_size": 10.4}, "r²SCAN-D4 against ωB97M-V": {"on_each_member's_sign": {"agree": 3, "disagree": 0}, "on_each_pair's_order": {"agree": 3, "disagree": 0}, "mean_difference": 0.12, "mean_absolute_difference_as_percent_of_the_mean_size": 1.4, "mean_absolute_difference_in_changes_between_members_as_percent_of_their_mean_size": 12.6}, "B2GP-PLYP-D3(BJ) against ωB97M-V": {"on_each_member's_sign": {"agree": 3, "disagree": 0}, "on_each_pair's_order": {"agree": 3, "disagree": 0}, "mean_difference": -0.04, "mean_absolute_difference_as_percent_of_the_mean_size": 0.5, "mean_absolute_difference_in_changes_between_members_as_percent_of_their_mean_size": 5.9}, "CCSD(T) against ωB97M-V": {"on_each_member's_sign": {"agree": 3, "disagree": 0}, "on_each_pair's_order": {"agree": 3, "disagree": 0}, "mean_difference": 0.127, "mean_absolute_difference_as_percent_of_the_mean_size": 1.5, "mean_absolute_difference_in_changes_between_members_as_percent_of_their_mean_size": 10.4}}}, {"quantity": "the threshold at 0 K of dissociative attachment, with the electron on what remains, in eV"}]}